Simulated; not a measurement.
{"film": "hydrogenated amorphous silicon carbonitride (SiCN:H) with 21% H", "gas": "H₂O", "method": "Plane-wave PAW DFT in VASP 6.6.1, at Γ, in fixed periodic cells with one neutral molecule or atom of the gas. The learned potential PET-MAD-S 1.6, with D3, proposed the sites and paths, and chose the optimiser's steps. Any structure here was then relaxed on r²SCAN+rVV10's own forces, with a cutoff of 400 eV and VASP's standard PAW datasets for most non-metals. Those settings also gave the vibrations, and leave multiple bonds such as N₂'s about 1% too long. Energies are single points at those structures, with more accurate datasets and a cutoff of 600 eV, in r²SCAN+rVV10, rev-vdW-DF2, PBE0-D3(BJ) and r²SCAN. The last lacks long-range dispersion, and any of them may prefer another site or path than the first's. Spin is assumed to be absent. Energies have no zero-point or thermal term, unless they say so.", "cells": "The film is modelled by 5 periodic cells, with no surface, which were chosen from 12 for a low energy and a wide gap. Each was built from chosen groups, with no dangling bond, by Wooten, Winer and Weaire's bond switching on our own rough springs, at a chosen 2.35 g/cm³, so its chemistry is assumed, and a deposited film has more defects. The learned potential PET-MAD-S 1.6 then relaxed each, with or without a brief anneal, and kept whichever of 60 or more local disturbances lowered it, and r²SCAN+rVV10 relaxed it to zero stress. Relaxing them broke a few bonds in four of the five, so their gaps may be those of defects. This case tried 5 of them, with their atoms relaxed again in VASP.", "check_against_measurements": "This case has no verdict of its own. r²SCAN+rVV10's medians, with zero-point energy, were compared with measurements by marks that were set beforehand. For He, Ne, H₂, O₂, Ar and N₂ in plain, melt-quenched amorphous SiO₂ they're 0.07 eV from silica glass's heats of solution on average, and five bind too strongly. That passes the mark of 0.1 eV, but is 64% of their mean size, so it shows little more than that they're small. SiO₂ of ordinary density that was built by bond switching does the same.", "known_errors": "These are in r²SCAN+rVV10, with percentages of the values' mean size. A case's cells scatter by 0.12 eV (33%) on average, as a standard deviation, so a median of five is itself rough. In cells of 22 films, nearly all of light elements, eight k-points, relaxing at the final settings, or single points in a second code (our DFT code) each moved the value by at most 0.006 eV (under 2%) on average, as did eight copies of the cell with one molecule, in the learned potential. A harder search from another seed found a site more than 0.05 eV lower in 1 of 30 cells, by 0.38 eV (57% of that one).", "film_alone": {"atoms_in_a_cell": {"Si": 46, "N": 32, "C": 26, "H": 28}, "density_g_per_cm3": 2.45, "median_gap_at_Γ_eV": {"r²SCAN+rVV10": 1.91, "rev-vdW-DF2": 1.65, "PBE0-D3(BJ)": 3.42, "r²SCAN": 1.92}}, "definitions": "A cell's energy of solution is that of moving one molecule or atom from the vacuum to the lowest site found in that cell, and is negative where it binds. The gas has to stay whole, with no new covalent bond, though it may bind to a metal's ion, and H₂O, NH₃, HF and H₂ to any cation. The potential relaxed it from dozens of starts in each cell, and r²SCAN+rVV10 from the lowest few of those. A real film also has rare sites that cells so small lack, which could hold the first of a gas more tightly. The gas's vibrations are harmonic, with the film held. One whose force constant is negative or under 0.05 eV/Å² is listed as soft, and is raised to that wherever it's used. The film's strain energy is that of its atoms as they stand, with the gas taken away, minus the relaxed film's. Two of the film's atoms count as bonded up to 0.33 Å beyond their covalent radii's sum, but not a metal to a metal, Si or Ge, nor two cations that only share an edge. A bond is listed as broken or made only if their distance also changes by more than 0.5 Å.", "cells_with_a_value": 5, "doubts": ["Some of these results are doubtful; see the notes after them."], "free_gas_in_r²SCAN+rVV10": {"bonds_Å": [0.964, 0.965], "wavenumbers_per_cm": [1610, 3790, 3910]}, "median_energy_of_solution_eV": {"r²SCAN+rVV10": -0.76, "rev-vdW-DF2": -0.72, "PBE0-D3(BJ)": -0.7, "r²SCAN": -0.54}, "methods_with_dispersion_agree": {"on_the_sign": true, "spread_eV": 0.06, "as_a_percent_of_r²SCAN+rVV10's": 8}, "r²SCAN+rVV10's_median_with_the_gas's_zero-point_energy_eV": -0.68, "by_cell": {"cell 1": {"energy_above_the_free_gas_eV": {"r²SCAN+rVV10": -0.72, "rev-vdW-DF2": -0.61, "PBE0-D3(BJ)": -0.66, "r²SCAN": -0.48}, "r²SCAN+rVV10": {"zero-point_energy_above_the_free_gas's_eV": 0.09, "gas's_wavenumbers_per_cm": [100, 170, 200, 410, 450, 500, 1620, 3580, 3690], "gas's_bonds_Å": [0.973, 0.978], "nearest_contacts_Å": "H···H 2.00, O···H 2.03, H···H 2.14, H···H 2.17, O···H 2.17, H···N 2.29", "gas's_Bader_charge": -0.02, "from_its_centre_to_the_untouched_film's_nearest_atom_Å": 2.05, "film's_largest_move_Å": "H 0.50", "film's_strain_energy_eV": 0.15, "film's_bonds_changed": "none", "gas's_atoms_from_its_centre_Å": "O 0.05 0.04 0.03; H -0.04 -0.94 0.07; H -0.71 0.32 -0.52", "film's_atoms_within_4_Å_of_that_centre": "H -1.14 0.18 1.66; H 0.76 1.72 1.21; H 2.13 -0.02 -1.10; H -2.50 -0.74 0.08; H -1.83 -1.06 -1.70; H 2.01 -0.57 1.74; H -2.48 0.62 -1.41; N -1.90 -0.03 2.31; N 0.34 2.57 1.58; N -1.07 -2.86 0.74; H 2.36 1.82 -1.01; N -1.38 -1.79 -2.27; C 2.89 -0.76 -1.34; C 1.39 -3.03 -0.83; C 2.68 -1.44 1.64; Si -2.70 -2.16 0.38; Si 2.83 -2.07 -0.05; C -0.69 0.98 -3.34; Si 0.43 2.41 -2.58; N -0.44 3.43 -1.26; Si -0.48 3.64 0.47; Si -0.40 -0.96 -3.56; Si 2.07 -2.06 -2.32; C 2.22 2.37 -1.95; Si -0.05 -3.89 -0.21; Si -2.51 1.26 -2.78"}}, "cell 2": {"energy_above_the_free_gas_eV": {"r²SCAN+rVV10": -0.56, "rev-vdW-DF2": -0.5, "PBE0-D3(BJ)": -0.56, "r²SCAN": -0.35}, "r²SCAN+rVV10": {"zero-point_energy_above_the_free_gas's_eV": 0.08, "gas's_wavenumbers_per_cm": [110, 150, 180, 330, 460, 550, 1610, 3580, 3670], "gas's_bonds_Å": [0.973, 0.977], "nearest_contacts_Å": "H···H 1.59, O···H 1.89, H···N 2.15, O···H 2.30, H···H 2.55, H···N 2.78", "gas's_Bader_charge": -0.04, "from_its_centre_to_the_untouched_film's_nearest_atom_Å": 1.9, "film's_largest_move_Å": "H 0.19", "film's_strain_energy_eV": 0.06, "film's_bonds_changed": "none", "gas's_atoms_from_its_centre_Å": "O 0.05 -0.01 -0.04; H -0.62 -0.61 0.35; H -0.14 0.85 0.36", "film's_atoms_within_4_Å_of_that_centre": "H -0.94 0.26 -1.64; H 1.04 -2.02 -0.58; H 0.13 2.32 0.91; N -1.52 0.33 -2.49; N -2.60 -1.25 0.87; H -0.98 0.92 2.76; H 3.27 -0.11 -0.20; N -2.73 1.86 0.47; H 0.93 0.08 -3.24; N -0.55 -1.98 2.84; Si -3.46 0.25 0.49; Si 1.33 -3.41 -0.16; C -0.37 0.93 3.67; Si -2.29 -1.67 2.57; H 2.19 -1.61 -2.72; Si -3.01 -0.62 -2.45; Si 0.30 3.78 1.11"}}, "cell 3": {"energy_above_the_free_gas_eV": {"r²SCAN+rVV10": -0.76, "rev-vdW-DF2": -0.72, "PBE0-D3(BJ)": -0.7, "r²SCAN": -0.54}, "r²SCAN+rVV10": {"zero-point_energy_above_the_free_gas's_eV": 0.08, "gas's_wavenumbers_per_cm": [70, 120, 150, 260, 440, 630, 1630, 3460, 3800], "gas's_bonds_Å": [0.968, 0.982], "nearest_contacts_Å": "H···N 2.00, O···H 2.20, O···H 2.40, O···H 2.58, H···H 2.59, H···H 2.64", "gas's_Bader_charge": -0.02, "from_its_centre_to_the_untouched_film's_nearest_atom_Å": 2.14, "film's_largest_move_Å": "H 1.32", "film's_strain_energy_eV": 0.01, "film's_bonds_changed": "none", "gas's_atoms_from_its_centre_Å": "O -0.03 -0.06 0.00; H 0.17 0.49 -0.77; H 0.24 0.49 0.77", "film's_atoms_within_4_Å_of_that_centre": "H -0.85 -1.17 1.71; H -0.75 -2.33 -0.32; H 1.58 -1.98 0.60; H 2.67 -0.14 -0.87; N 0.52 1.92 2.14; N -0.47 -1.91 2.29; H -1.91 2.22 1.13; Si -0.67 2.96 1.39; N -0.69 -3.32 -0.06; H -0.53 2.34 -2.52; H -2.50 1.72 -1.77; N -0.37 3.54 -0.22; N 2.00 -2.92 0.57; H -2.92 0.39 2.11; Si 3.59 0.44 0.14; H -1.74 1.67 2.83; N 3.04 2.09 0.54; Si 2.12 2.58 1.93; H 1.75 -2.67 -2.25; Si -0.74 -3.51 1.66; H -3.19 -2.35 0.32"}}, "cell 4": {"energy_above_the_free_gas_eV": {"r²SCAN+rVV10": -0.86, "rev-vdW-DF2": -0.84, "PBE0-D3(BJ)": -0.82, "r²SCAN": -0.64}, "r²SCAN+rVV10": {"zero-point_energy_above_the_free_gas's_eV": 0.09, "gas's_wavenumbers_per_cm": [110, 150, 190, 420, 520, 900, 1600, 3090, 3790], "gas's_bonds_Å": [0.968, 1.0], "nearest_contacts_Å": "H···N 1.80, O···H 2.04, O···H 2.07, H···H 2.24, H···H 2.25, H···H 2.63", "gas's_Bader_charge": -0.04, "from_its_centre_to_the_untouched_film's_nearest_atom_Å": 2.06, "film's_largest_move_Å": "H 0.27", "film's_strain_energy_eV": 0.05, "film's_bonds_changed": "none", "gas's_atoms_from_its_centre_Å": "O 0.04 0.05 -0.02; H 0.02 -0.51 0.81; H -0.73 -0.22 -0.53", "film's_atoms_within_4_Å_of_that_centre": "H 1.40 -1.27 -0.79; H -0.76 1.58 1.11; H 2.22 -0.49 1.30; N -0.10 -1.40 2.37; H -2.66 0.91 -0.56; H -0.64 -2.85 -0.56; N -1.24 1.97 1.94; N 1.97 -2.10 -1.01; H 2.54 2.19 -0.64; H 3.20 0.92 1.00; C -0.14 -3.47 0.20; C 3.25 -0.12 1.35; Si -1.46 -0.66 3.26; H -1.03 3.18 -1.51; Si 1.73 -3.35 0.14; H -2.90 -2.23 -0.95; Si -0.87 -3.19 1.91; N -3.01 -0.80 2.24; C -3.38 1.70 -0.81; N 1.27 1.72 3.23; H 0.53 -3.00 -2.57"}}, "cell 5": {"energy_above_the_free_gas_eV": {"r²SCAN+rVV10": -1.25, "rev-vdW-DF2": -1.01, "PBE0-D3(BJ)": -1.22, "r²SCAN": -1.04}, "r²SCAN+rVV10": {"zero-point_energy_above_the_free_gas's_eV": 0.09, "gas's_wavenumbers_per_cm": [200, 240, 480, 520, 790, 910, 1560, 2550, 3600], "gas's_bonds_Å": [0.978, 1.029], "nearest_contacts_Å": "H···H 1.67, H···C 1.77, O···Si 1.83, H···H 2.19, H···Si 2.45, O···H 2.47", "gas's_Bader_charge": -0.09, "from_its_centre_to_the_untouched_film's_nearest_atom_Å": 2.02, "film's_largest_move_Å": "C 0.56", "film's_strain_energy_eV": 0.59, "part_of_that_which_stays_once_the_film_is_relaxed_without_the_gas_eV": 0.05, "film's_bonds_changed": {"broken": {"Si–C": 1}}, "gas's_atoms_from_its_centre_Å": "O -0.06 0.00 0.03; H 0.29 0.80 -0.41; H 0.63 -0.75 -0.11", "film's_atoms_within_4_Å_of_that_centre": "Si -1.86 -0.22 -0.21; H 2.29 -0.71 -0.27; H 1.10 0.49 2.17; C 2.03 -1.66 -0.73; C -1.97 0.33 -2.02; C -2.41 0.63 1.37; H -1.86 1.56 1.57; C -2.32 -1.93 0.21; H 0.01 2.22 -2.05; Si 1.07 -1.62 -2.36; N 0.74 -0.01 -3.12; Si -0.53 1.16 -2.96; N -0.73 -1.49 2.80; Si -1.20 -2.66 1.49; N -0.01 -3.40 0.49; C 1.78 0.28 3.01; H 3.41 0.84 0.24; N -0.22 -2.82 -2.14; Si 1.62 -3.10 0.59; H -2.79 1.07 -2.08; N 2.14 -2.26 1.95; H -3.27 -1.67 0.73; Si -2.19 -0.44 3.02; H -3.47 0.92 1.30; Si 3.10 -0.75 2.21"}}}, "notes_on_the_results": {"doubts": ["The gas broke up or bonded to the film in 193 of the learned potential's 958 relaxations to a site. Those runs are left out. Many starts force it into tight places, so that share isn't a likelihood. Such a reaction could hold it more tightly, or carry it through in another form."]}, "run_times": ["r²SCAN+rVV10 relaxation and vibrations of the free gas, in VASP (3 atoms): 507 s on 16 vCPUs (Intel Xeon).", "single points in r²SCAN+rVV10, then rev-vdW-DF2, then r²SCAN, then PBE0-D3(BJ), in VASP, 15 runs (3 to 135 atoms): 158 to 1,603 s each on 16 vCPUs (AMD EPYC, Intel Xeon).", "r²SCAN+rVV10 relaxation of the film alone, in VASP, 7 runs (132 atoms): 229 to 448 s each on 16 vCPUs (AMD EPYC, Intel Xeon).", "the search for sites and paths with the learned potential PET-MAD-S 1.6, 5 runs (135 atoms): 2,381 to 7,150 s each on 16 vCPUs (AMD EPYC, Intel Xeon).", "r²SCAN+rVV10 relaxation of the gas at a site, in VASP, 15 runs (135 atoms): 134 to 464 s each on 16 vCPUs (AMD EPYC, Intel Xeon).", "r²SCAN+rVV10 search for the saddle at a top, in VASP, 8 runs (135 atoms): 374 to 2,807 s each on 16 vCPUs (AMD EPYC, Intel Xeon).", "r²SCAN+rVV10 relaxations from both sides of the highest top, in VASP, 4 runs (135 atoms): 1,714 to 1,891 s each on 16 vCPUs (AMD EPYC).", "single points in r²SCAN+rVV10, in VASP, 9 runs (132 atoms): 209 to 424 s each on 16 vCPUs (AMD EPYC, Intel Xeon).", "r²SCAN+rVV10 vibrations of the gas in the held film, in VASP, 9 runs (135 atoms): 819 to 1,238 s each on 16 vCPUs (AMD EPYC)."]}